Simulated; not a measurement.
{"formula": "CsTeF5", "space_group": "Pnma", "property": "spin–orbit splittings at the band edges", "method": {"name": "r²SCAN with spin–orbit coupling", "program": "dft", "known_error": "In our tests on 11 semiconductors with no atom heavier than tellurium, r²SCAN's split-off energies were typically 5% under the measured ones (in Carrier and Wei, arXiv:cond-mat/0403409), while its gaps are usually too narrow, and its spin splittings have had only one test against measurement (Sakano et al., arXiv:1205.3005)."}, "notes": ["The bands, and so the gap, were made self-consistent with spin–orbit coupling, with no atom moved.", "The crystal has an inversion, which with time reversal keeps every level twofold, so no band's spins are split.", "The remaining notes are on the crystal's structure and ground state.", "The gap of a halide in r²SCAN is typically 25 to 35% too narrow, by our tests."], "structure": {"cell": {"a": 10.187, "b": 6.659, "c": 8.269}, "sites": [["Cs", "4c", 0.1693, 0.25, 0.1344], ["Te", "4c", 0.069, 0.25, 0.6381], ["F", "4c", 0.2496, 0.25, 0.6937], ["F", "8d", 0.0702, 0.0382, 0.8071], ["F", "8d", 0.136, 0.0468, 0.4809]], "relaxed_in": "r²SCAN", "starting_structure": "a calculated one from the Materials Project"}, "values": {"r²SCAN_gap_without_the_coupling_eV": 5.48, "r²SCAN_gap_with_the_coupling_eV": 5.41, "valence_top_at": "Γ", "conduction_bottom_at": "Γ", "valence_spin_splitting_meV": 0, "valence_spin_splitting_coefficient_α_eV_Å": 0, "conduction_spin_splitting_meV": 0, "conduction_spin_splitting_coefficient_α_eV_Å": 0}, "ground_state": {"method": "r²SCAN", "program": "dft", "energy_above_hull_meV_per_atom": 0, "magnetic_order": "none"}, "notes_on_the_results": {"notes": ["Without the coupling, the valence edge at Γ has three levels within 222 meV. With it, the second pair of levels there lies 81 meV lower than the first, and the third 222 meV lower. The closest fit to one threefold level has a split-off energy of under 1 meV. That doesn't count as a value, since unrelated levels can fit so small an energy by chance.", "Without the coupling, the conduction edge isn't a threefold level that lies clear of the other bands, so it gets no split-off energy."]}, "run_times": {"this_property": ["r²SCAN+SOC single point with band energies (28 atoms, 24 k-points, with a search for the band edges over many further k-points): 30 s on 16 vCPUs (AMD EPYC)."]}}